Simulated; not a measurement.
{"formula": "Mn2Au5", "space_group": "C2/m", "property": "plasma frequency and Fermi velocity", "method": {"name": "r²SCAN", "program": "The DFT code and BoltzTraP2 26.3.1", "known_error": "In our tests on 28 metals, its plasma frequencies missed the measured ones by 13% in the median and were mostly too high, most of all in the magnets Fe and FeSn, at 1.7 and 2.6 times the measured."}, "notes": ["BoltzTraP2 interpolated the bands from 513 irreducible k-points. The sums over the Fermi surface are at 300 K, without spin–orbit coupling. The plasma frequency is Drude's, unscreened. All electrons are taken to have one mean free path λ, which isn't calculated. Correlations that make electrons heavier are left out.", "These are the figures of the magnetic order that is given, and can change much with that order.", "The remaining notes are on the crystal's structure and ground state.", "r²SCAN can give a metal moments that are too large, or that the real one lacks, and can choose the wrong order."], "structure": {"cell": {"a": 9.293, "b": 3.929, "c": 6.519, "beta": 97.79}, "sites": [["Mn", "4i", 0.4245, 0, 0.2837], ["Au", "2a", 0, 0, 0], ["Au", "4i", 0.1359, 0, 0.4287], ["Au", "4i", 0.2842, 0, 0.8543]], "relaxed_in": "r²SCAN", "starting_structure": "a measured one from the Crystallography Open Database"}, "values": {"plasma_frequency_eV": 4.89, "rms_fermi_velocity_1e5_m_per_s": 7.87, "resistivity_times_mean_free_path_1e-16_ohm_m2": 16.7, "lowest_plasma_frequency_eV": 4.5, "highest_plasma_frequency_eV": 5.47, "resistivity_times_mean_free_path_along_best_axis_1e-16_ohm_m2": 13.6, "resistivity_times_mean_free_path_along_worst_axis_1e-16_ohm_m2": 20.4}, "ground_state": {"method": "r²SCAN", "program": "dft", "energy_above_hull_meV_per_atom": 7, "magnetic_order": "antiferromagnetic"}, "notes_on_the_results": {"notes": ["The plasma frequency is 5.47 eV at 7° from a, 4.64 along b and 4.50 at 7° from the normal to the ab plane, with a root mean square of 4.89.", "The resistivity times λ is 13.6 × 10⁻¹⁶ Ω m² at 6° from a, 17.6 along b and 20.4 at 6° from the normal to the ab plane, with a harmonic mean of 16.7."]}, "run_times": {"this_property": ["r²SCAN single point with band energies, 3 runs (7 atoms, 784 k-points, spin-polarised): from 2.2 min (bands at 320 k-points) to 3.1 min (bands at 513 k-points) on 16 vCPUs, summing to 7.8 min.", "BoltzTraP2, band interpolation and Boltzmann transport, 2 runs (7 atoms, 8 bands): 12 s (205 irreducible k-points) and 13 s (513 irreducible k-points) on 4 vCPUs (Intel Xeon).", "Together these used 2.1 vCPU-hours."]}}